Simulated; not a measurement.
{"formula": "AgScS2", "space_group": "P-3m1", "property": "point defect", "of": {"defect": "interstitial H"}, "method": {"name": "HSE06 supercell at one k-point, with the atoms held where r²SCAN left them after a search in PBEsol, and corrected for its size", "program": "VASP 6.6.1, with our DFT code for the band gap and the permittivities, and pydefect 0.10.1 for the correction", "known_error": "Hydrogen's levels were 0.09 eV from measured ones on average in eight semiconductors."}, "notes": ["Charges from +1 to −1 were calculated, in a supercell of 48 atoms whose images lie 9.8 Å apart. There, at one mean-value k-point, away from Γ, VASP relaxed eleven defect structures with PBEsol, and then, with r²SCAN, the best at each charge that the defect held. A relaxation stops, often at its first step in the second functional, once it is predicted to gain under 4 meV more in the first or 8 meV in the second, and that gain is counted. One that runs out of steps may have up to 50 meV left. The size correction (after Kumagai and Oba) uses a static permittivity of 15 to 30 by axis.", "Only its likeliest places were calculated, so a lower one may have been missed. Only the nearest neighbours are listed, so longer bonds may be left out.", "The remaining notes are on the crystal's structure and ground state.", "r²SCAN puts Cu's and Ag's filled d levels too high, so such a compound's gap is typically 0.6 to 1.1 eV too narrow, and can close."], "caution": "Some of these results are doubtful; see the notes after them.", "structure": {"cell": {"a": 3.718, "c": 6.434}, "sites": [["Ag", "1a", 0, 0, 0], ["Sc", "1b", 0, 0, 0.5], ["S", "2d", "1/3", "2/3", 0.2739]], "relaxed_in": "r²SCAN", "starting_structure": "a calculated one from the Open Quantum Materials Database"}, "values": {"host_band_gap_eV": 1.94, "stable_charges": [1, -1], "transition_levels": [{"charges": "+1/-1", "above_valence_band_eV": 1.48, "below_conduction_band_eV": 0.46}]}, "ground_state": {"method": "r²SCAN", "program": "our DFT code", "energy_above_hull_meV_per_atom": 0, "magnetic_order": "none"}, "notes_on_the_results": {"notes": ["VASP then ran HSE06 on three of the defect's structures and on the perfect cell, with the atoms held. Those are the states that were stable in r²SCAN or might become so, and the hybrid hasn't tested any other charge. The valence-band top is the perfect cell's highest level, moved by r²SCAN's step from its k-point to the true top, and the gap of 1.9 eV is HSE06's by our DFT code.", "As the Fermi level rises through the gap, the defect's charge goes from +1 to −1. (+1/−1) lies 1.48 eV above the valence-band top and 0.46 eV below the conduction-band bottom. It takes more than one electron at once (negative U), and there the charge 0 lies 0.44 eV higher by a hydrogen-like estimate.", "Counting from the valence-band top, the study from r²SCAN's energies, in the same gap, has (+1/−1) at 1.36 eV.", "At a charge of +1, it has 1 S at 1.36 Å. At a charge of −1, it has 3 Sc at 2.00 Å and 1 S at 2.39 Å.", "Another form of this crystal is 4 meV per atom lower, so this one may be unstable to a distortion that this supercell can't hold."]}, "run_times": {"this_property": ["Our DFT code, r²SCAN single point (4 atoms, 144 k-points): 7 s on 4 vCPUs (Intel Xeon).", "Our DFT code, HSE06 single point with band energies (4 atoms, 243 k-points, bands at 3 k-points): 30 s on 16 vCPUs (Intel Xeon).", "Our DFT code, r²SCAN single point with band energies (4 atoms, 288 k-points, bands at 4 k-points): 8 s on 4 vCPUs (Intel Xeon).", "Our DFT code, r²SCAN DFPT Γ-point phonons, permittivity and Born charges with their ground state (4 atoms, 243 k-points, further k-points of its own for the field's response): 41 s on 4 vCPUs (AMD EPYC).", "Our DFT code, r²SCAN DFPT Γ-point phonons with their ground state (4 atoms, 972 k-points): 13 s on 16 vCPUs (AMD EPYC).", "pydefect, finite-size charge corrections, 13 runs: 2 to 3 s each on 4 vCPUs, summing to 27 s.", "Its runs, timed or not, include those on the perfect crystal, and the semilocal search for the defect's structures."]}}